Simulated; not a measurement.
{"formula": "Rb2CdSnO4", "space_group": "I-4", "property": "orbital make-up of the electronic states", "method": {"name": "r²SCAN, with Löwdin's projections of the states", "program": "our DFT code", "known_error": "In our tests on 61 crystals, our DFT code and VASP agreed within 0.05 eV on a centre and 1 point on a share nine times in ten, but another choice of orbitals often changes a share by 10 to 60% of itself, and typically moves a centre by 0.1 eV, or by 0.3 for an early metal's d and 0.7 for a metal's p."}, "notes": ["Our DFT code projects the states on free atoms' orbitals, made orthogonal by Löwdin's method, and our own script averages over energy, so counts and shares are approximate.", "A shell's centre is the mean energy of the middle 80% of its filled states, over all its element's atoms, and its marks are the means around their 10% and 90% points. Its count includes its share of the bonds, so a formally empty shell has one too.", "What a shell has below the lowest energy that is counted, as in the 2s bands of N, O and F, is left out, so its count can be short.", "In our tests against measurement (in arXiv:1505.05245 and arXiv:2007.11150), r²SCAN put the d states of Zn and Cd 1.6 to 3.2 eV too high.", "Energies are from the valence-band top, and states are counted down to −12 eV, or −17 for Rb 4p, Cd 4d and Sn 5s. A shell may have gaps between its marks, so its centre is a mean and needn't be a level. Weight in a distant band can pull a mark far out, and the centre too.", "The shares of the highest filled and the lowest empty state are means over any states that are degenerate with them. Those within 0.3 eV can differ, since a flatter band nearby can outweigh that state.", "These states are calculated without spin–orbit coupling, which would split Rb 4p and Sn 5p.", "The remaining notes are on the crystal's structure and ground state.", "The gap of an oxide of Zn, Cd, In or tetravalent Sn in r²SCAN is often half the real one."], "caution": "Some of these results are doubtful; see the notes after them.", "values": {"filled_shells": {"Rb 4p": {"electrons_per_atom": 6.0, "centre_eV": -9.41, "lower_mark_eV": -9.7, "upper_mark_eV": -9.1}, "Cd 4d": {"electrons_per_atom": 10.0, "centre_eV": -6.19, "lower_mark_eV": -6.5, "upper_mark_eV": -4.5}, "Sn 5s": {"electrons_per_atom": 0.7, "centre_eV": -5.26, "lower_mark_eV": -6.7, "upper_mark_eV": -4.2}, "Sn 5p": {"electrons_per_atom": 1.0, "centre_eV": -2.48, "lower_mark_eV": -4.8, "upper_mark_eV": -1.4}, "O 2p": {"electrons_per_atom": 5.2, "centre_eV": -1.35, "lower_mark_eV": -4.2, "upper_mark_eV": -0.4}}, "shares_within_0.3_eV_of_the_valence_band_top_percent": {"O 2p": 90, "Cd 4d": 6, "the rest": 3}, "shares_within_0.3_eV_of_the_conduction_band_bottom_percent": {"O 2p": 18, "Sn 5s": 9, "the rest": 73}, "shares_of_the_highest_filled_state_percent": {"O 2p": 90, "Cd 4d": 7, "the rest": 3}, "shares_of_the_lowest_empty_state_percent": {"O 2p": 15, "Sn 5s": 8, "the rest": 77}}, "structure": {"cell": {"a": 6.238, "c": 7.967}, "sites": [["Rb", "2a", 0, 0, 0], ["Rb", "2c", 0, 0.5, 0.25], ["Cd", "2b", 0, 0, 0.5], ["Sn", "2d", 0, 0.5, 0.75], ["O", "8g", 0.1486, 0.2749, 0.6227]], "relaxed_in": "r²SCAN", "starting_structure": "a calculated one, made by putting other elements into a structure from the Materials Project or the Crystallography Open Database and relaxing it with the learned potential PET-OMat"}, "ground_state": {"method": "r²SCAN", "program": "our DFT code", "energy_above_hull_meV_per_atom": 47, "magnetic_order": "none"}, "notes_on_the_results": {"notes": ["The highest energy at which Rb 4p holds most of the states is −9.06 eV, and the next band begins 2.10 eV above that.", "The rest of the states lies in shells that aren't named, such as most elements' outer s, or in no orbital, as between the atoms. At the conduction-band bottom it is so large that the named shells are a poor description. Most metals' empty p shells aren't projected on, so their neighbours' counts and shares take in part of that weight.", "The remaining notes are on the crystal's structure and ground state.", "The crystal's relaxation began in space group C2 with 8 atoms in the primitive cell, and ended within 0.03 Å of the higher symmetry of space group I-4."]}, "run_times": {"this_property": ["Our DFT code, r²SCAN single point with density of states (8 atoms, 6×6×6 k-mesh, 13×13×13 k-mesh for the density of states): 3.0 min on 4 vCPUs (Intel Xeon 6975P-C)."]}}